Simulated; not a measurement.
{"formula": "CoSi2", "space_group": "Fm-3m", "property": "relaxed structure and ground state", "method": {"name": "r²SCAN+D3", "program": "dft", "in_general": "The crystal is relaxed with density functional theory in a plane-wave PAW code, using r²SCAN+D3, with spin. That is r²SCAN, a meta-GGA functional, with the D3(BJ) correction for dispersion forces. DFT starts from a learned potential's guess (PET-MAD or PET-OMat) where that lies near the starting structure, and from the starting structure too where the guess goes far. A few collinear magnetic orders are tried wherever a moment survives, and the relaxation keeps the starting symmetry unless such an order lowers it. All this is at 0 K, for perfectly ordered crystals, without zero-point energy, spin–orbit coupling or a Hubbard U. D3 adds an attraction between pairs of atoms, whose strength goes by their elements and their numbers of neighbours. It is used with Becke–Johnson damping and without its three-body term. D4 has one, but its pair terms differ too, since they depend on charges and have other fitted numbers. In the binding between layers, chains or molecules, that difference outweighed the triples in about half of 38 crystals that we compared. For some elements the pairs' strength can change abruptly with the number of neighbours, which put steps of up to 75 meV per atom in the energies of their measured crystals as we scaled the cells. Such steps turned up with Cr, Mn, Fe, Co, Ni, Ge, Mo, Tc, Ru, Pd, In, Sn, W, Re, Tl and Pb, though seldom with some of them.", "caveats": ["r²SCAN puts the magnetic metals Cr, Fe and Co too low in energy beside many of their compounds, so one that has been made can seem unstable, most of all where that element is among its competing phases. In our tests, the formation energies of CoSb, Co₂P, Zr₂Co, HfCo₂, FeGe, FeSi and Cr₃Si lay about 0.1 to 0.2 eV per atom above measured ones, but those of Pt's alloys with Cr or Fe (CrPt₃, FePt, FePt₃ and Fe₃Pt) lay about as far below."]}, "notes": ["r²SCAN puts the magnetic metals Cr, Fe and Co too low in energy beside many of their compounds, so one that has been made can seem unstable, most of all where that element is among its competing phases. In our tests, the formation energies of CoSb, Co₂P, Zr₂Co, HfCo₂, FeGe, FeSi and Cr₃Si lay about 0.1 to 0.2 eV per atom above measured ones, but those of Pt's alloys with Cr or Fe (CrPt₃, FePt, FePt₃ and Fe₃Pt) lay about as far below.", "The dispersion term of r²SCAN+D3 can change abruptly with an atom's number of neighbours. As we scaled measured crystals' cells, this put steps of up to 15 meV per atom in the energies of some with Co. We didn't check this crystal or its elements' references for such a step. One could make its cell and energy wrong."], "structure": {"cell": {"a": 5.29}, "sites": [["Co", "4a", 0, 0, 0], ["Si", "8c", 0.25, 0.25, 0.25]], "relaxed_in": "r²SCAN+D3", "starting_structure": "a measured one from the Crystallography Open Database", "before_relaxation": {"space_group": "Fm-3m", "cell": {"a": 5.365}, "sites": [["Co", "4a", 0, 0, 0], ["Si", "8c", 0.25, 0.25, 0.25]]}}, "values": {"volume_Å3_per_atom": 12.34, "density_g_per_cm3": 5.16, "formation_energy_eV_per_atom": -0.451, "band_gap_eV": 0.0, "magnetic_order": "none"}, "measured": ["Measured at an unlisted temperature: a = 5.365 Å (Comptes Rendus Hebdomadaires des Seances de l'Academie des Sciences 231, 626, 1950; COD 1008148). The relaxed volume is 4.1% smaller."], "notes_on_the_results": {"notes": ["Relaxed CoSi₂: space group Fm-3m, 3 atoms in the primitive cell, 12.34 Å³ per atom, 5.16 g/cm³", "Neighbours: Co has 8 Si at 2.29 Å [cube]. Si has 4 Co at 2.29 Å and 6 Si at 2.65 Å. The shortest Co–Co distance is 3.74 Å.", "Formation energy: −0.451 eV per atom, from ferromagnetic fcc Co (space group Fm-3m; r²SCAN+D3 puts this form 24 meV per atom lower than hcp Co) and Si (space group Fd-3m).", "Magnetism: no moments. No lower state came from starting with parallel spins.", "Band gap (r²SCAN+D3): none, so it is a metal. The density of states at the Fermi level, averaged over about 0.1 eV, is 0.31 per eV per atom."]}, "run_times": {"this_calculation": ["r²SCAN+D3 single point, 4 runs (3 atoms): from 1 s (1,024 k-points, light settings) to 10 s (1,024 k-points, spin-polarised, light settings) on 4 vCPUs, summing to 15 s.", "r²SCAN+D3 relaxation, 2 runs (3 atoms): 5 s (1,024 k-points, 5 steps) and 21 s (18×18×18 k-mesh, 4 steps) on 4 vCPUs.", "r²SCAN+D3 single point with band energies (3 atoms, 11×11×11 k-mesh, bands at 182 k-points): 6 s on 4 vCPUs (Intel Xeon).", "s-dftd3, D3 dispersion energies at several volumes (3 atoms): 1 s on 4 vCPUs (AMD EPYC).", "Together these used 3.2 vCPU-minutes."]}}